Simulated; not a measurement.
{"formula": "LaPS4", "space_group": "P2_1/m", "property": "infrared spectrum", "method": {"name": "r²SCAN+rVV10, from the harmonic vibrations at Γ and the Born charges, with the response to a field in r²SCAN", "program": "dft", "known_error": "In our tests of r²SCAN on 200 measured infrared and Raman lines of 41 crystals, half of the frequencies were within 1.6% and nine in ten within 7%, soft ones worst, but no intensity was compared with a measurement."}, "notes": ["By symmetry, the optical modes are 11Ag + 7Bg, seen in Raman spectra alone; and 6Au + 9Bu, seen in infrared spectra alone.", "Only a few kinds of bond are examined in naming a mode's motion, so it may also stretch others.", "The lines are at their harmonic, transverse frequencies. Stability away from Γ wasn't calculated. Intensities are areas, averaged over directions and for a mole of the formula as it's written. A relative one has the largest as 100, and is null where symmetry forbids the line. Brackets give the direction of the field that is absorbed. Only the main shares of the kinetic energy are given.", "The remaining notes are on the crystal's structure and ground state.", "The gap in r²SCAN+rVV10 is typically 20 to 30% too narrow, by our tests."], "caution": "Some of these results are doubtful; see the notes after them.", "structure": {"cell": {"a": 6.738, "b": 6.466, "c": 6.928, "beta": 94.48}, "sites": [["La", "2e", 0.2197, 0.25, 0.4258], ["P", "2e", 0.7098, 0.25, 0.2837], ["S", "2e", 0.4617, 0.25, 0.1063], ["S", "2e", 0.6485, 0.25, 0.5735], ["S", "4f", 0.1118, -0.0003, 0.7601]], "relaxed_in": "r²SCAN+rVV10", "starting_structure": "a calculated one from the Open Quantum Materials Database"}, "values": {"infrared_active_lines": 15, "strongest_line_cm-1": 603, "its_intensity_km_per_mol": 532, "total_intensity_km_per_mol": 1999, "highest_polar_longitudinal_frequency_cm-1": 632, "lines": [{"frequency_cm-1": 22, "symmetry": "Au (∥ b)", "relative_intensity": 15, "raman_active": false, "kinetic_energy": "S 66%, La 29%", "motion": "stretches La–S"}, {"frequency_cm-1": 69, "symmetry": "Ag", "relative_intensity": null, "raman_active": true, "kinetic_energy": "La 77%, S 20%"}, {"frequency_cm-1": 70, "symmetry": "Bg", "relative_intensity": null, "raman_active": true, "kinetic_energy": "La 83%, S 16%"}, {"frequency_cm-1": 82, "symmetry": "Ag", "relative_intensity": null, "raman_active": true, "kinetic_energy": "La 63%, S 29%"}, {"frequency_cm-1": 97, "symmetry": "Au (∥ b)", "relative_intensity": 1, "raman_active": false, "kinetic_energy": "S 100%", "motion": "turns PS₄ groups"}, {"frequency_cm-1": 106, "symmetry": "Bg", "relative_intensity": null, "raman_active": true, "kinetic_energy": "S 79%, P 20%", "motion": "shifts PS₄ groups"}, {"frequency_cm-1": 132, "symmetry": "Ag", "relative_intensity": null, "raman_active": true, "kinetic_energy": "S 65%, P 31%", "motion": "shifts PS₄ groups"}, {"frequency_cm-1": 141, "symmetry": "Bg", "relative_intensity": null, "raman_active": true, "kinetic_energy": "S 87%", "motion": "turns PS₄ groups"}, {"frequency_cm-1": 144, "symmetry": "Bu (⊥ b)", "relative_intensity": 10, "raman_active": false, "kinetic_energy": "La 43%, S 38%, P 19%"}, {"frequency_cm-1": 152, "symmetry": "Bu (⊥ b)", "relative_intensity": 38, "raman_active": false, "kinetic_energy": "La 48%, S 41%", "motion": "stretches La–S"}, {"frequency_cm-1": 153, "symmetry": "Bg", "relative_intensity": null, "raman_active": true, "kinetic_energy": "S 97%", "motion": "turns PS₄ groups"}, {"frequency_cm-1": 161, "symmetry": "Ag", "relative_intensity": null, "raman_active": true, "kinetic_energy": "S 51%, La 36%", "motion": "shifts PS₄ groups"}, {"frequency_cm-1": 164, "symmetry": "Au (∥ b)", "relative_intensity": 18, "raman_active": false, "kinetic_energy": "S 69%, La 24%", "motion": "stretches La–S"}, {"frequency_cm-1": 178, "symmetry": "Bu (⊥ b)", "relative_intensity": 13, "raman_active": false, "kinetic_energy": "S 90%", "motion": "turns PS₄ groups"}, {"frequency_cm-1": 194, "symmetry": "Ag", "relative_intensity": null, "raman_active": true, "kinetic_energy": "S 88%", "motion": "turns PS₄ groups"}, {"frequency_cm-1": 195, "symmetry": "Au (∥ b)", "relative_intensity": 6, "raman_active": false, "kinetic_energy": "S 99%", "motion": "bends PS₄ groups"}, {"frequency_cm-1": 219, "symmetry": "Bg", "relative_intensity": null, "raman_active": true, "kinetic_energy": "S 96%", "motion": "bends PS₄ groups"}, {"frequency_cm-1": 246, "symmetry": "Au (∥ b)", "relative_intensity": 7, "raman_active": false, "kinetic_energy": "S 84%, P 15%", "motion": "bends PS₄ groups"}, {"frequency_cm-1": 250, "symmetry": "Bg", "relative_intensity": null, "raman_active": true, "kinetic_energy": "S 86%", "motion": "bends PS₄ groups"}, {"frequency_cm-1": 257, "symmetry": "Ag", "relative_intensity": null, "raman_active": true, "kinetic_energy": "S 93%", "motion": "bends PS₄ groups"}, {"frequency_cm-1": 267, "symmetry": "Bu (⊥ b)", "relative_intensity": 7, "raman_active": false, "kinetic_energy": "S 99%", "motion": "bends PS₄ groups"}, {"frequency_cm-1": 277, "symmetry": "Ag", "relative_intensity": null, "raman_active": true, "kinetic_energy": "S 88%", "motion": "bends PS₄ groups"}, {"frequency_cm-1": 285, "symmetry": "Bu (⊥ b)", "relative_intensity": 19, "raman_active": false, "kinetic_energy": "S 85%", "motion": "bends PS₄ groups"}, {"frequency_cm-1": 299, "symmetry": "Ag", "relative_intensity": null, "raman_active": true, "kinetic_energy": "S 93%", "motion": "bends PS₄ groups"}, {"frequency_cm-1": 305, "symmetry": "Bu (⊥ b)", "relative_intensity": 21, "raman_active": false, "kinetic_energy": "S 88%", "motion": "bends PS₄ groups"}, {"frequency_cm-1": 417, "symmetry": "Ag", "relative_intensity": null, "raman_active": true, "kinetic_energy": "S 97%", "motion": "stretches P–S symmetrically"}, {"frequency_cm-1": 418, "symmetry": "Bu (⊥ b)", "relative_intensity": 3, "raman_active": false, "kinetic_energy": "S 98%", "motion": "stretches P–S symmetrically"}, {"frequency_cm-1": 533, "symmetry": "Au (∥ b)", "relative_intensity": 79, "raman_active": false, "kinetic_energy": "P 62%, S 38%", "motion": "stretches P–S antisymmetrically"}, {"frequency_cm-1": 534, "symmetry": "Ag", "relative_intensity": null, "raman_active": true, "kinetic_energy": "P 61%, S 39%", "motion": "stretches P–S antisymmetrically"}, {"frequency_cm-1": 538, "symmetry": "Bu (⊥ b)", "relative_intensity": 39, "raman_active": false, "kinetic_energy": "P 61%, S 39%", "motion": "stretches P–S antisymmetrically"}, {"frequency_cm-1": 541, "symmetry": "Bg", "relative_intensity": null, "raman_active": true, "kinetic_energy": "P 61%, S 39%", "motion": "stretches P–S antisymmetrically"}, {"frequency_cm-1": 603, "symmetry": "Bu (⊥ b)", "relative_intensity": 100, "raman_active": false, "kinetic_energy": "P 63%, S 37%", "motion": "stretches P–S antisymmetrically"}, {"frequency_cm-1": 611, "symmetry": "Ag", "relative_intensity": null, "raman_active": true, "kinetic_energy": "P 63%, S 37%", "motion": "stretches P–S antisymmetrically"}]}, "ground_state": {"method": "r²SCAN+rVV10", "program": "dft", "energy_above_hull_meV_per_atom": 48, "magnetic_order": "none"}, "notes_on_the_results": {"notes": ["The Born charges, as means over directions and each element's atoms, are 3.68 for La, 2.56 for P and −1.56 for S. A line's dipole needn't follow from the mean Born charges, since their principal values run from 2.53 to 4.75 for La, from 1.61 to 3.49 for P and from −2.43 to −0.51 for S.", "The polar mode at 22 cm⁻¹ is so soft that a small error in the forces would move it far.", "The remaining notes are on the crystal's structure and ground state.", "The crystal lies 48 meV per atom above another structure of this formula, one from the Materials Project in space group I4_1/acd."]}, "run_times": {"this_property": ["r²SCAN+rVV10 finite-difference Γ-point phonons with their ground state (12 atoms, 48 k-points): 1.9 min on 16 vCPUs (Intel Xeon).", "r²SCAN DFPT permittivity and Born charges with their ground state (12 atoms, 48 k-points, further k-points of its own for the field's response): 44 s on 16 vCPUs (Intel Xeon).", "Together these used 42 vCPU-minutes."]}}